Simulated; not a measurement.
{"material": "amorphous Al₃₇Si₂₆La₂₂Y₁₅ oxide", "family": "silicate glasses and oxynitrides", "design": {"base": "Al", "second": "Si", "second_percent": 26, "third": "Y", "third_percent": 15, "fourth": "La", "fourth_percent": 22, "nitrogen": 0}, "nominal_atomic_percent": {"Al": 14.07, "La": 8.37, "O": 61.98, "Si": 9.89, "Y": 5.7}, "method": "One cell of this glass, which learned potentials quenched from the melt and DFT then relaxed. One cell's values scatter about the glass's. Springs kept the hot anions from pairing. So fast a quench leaves more disorder than a real glass has, and the composition may really crystallise or unmix. VASP then calculated the cells in r²SCAN+rVV10 at one k-point, without spin. A cell counts as relaxed if no force is over 0.15 eV/Å. A learned potential proposes how the ions follow a strain or a field, and directions in which it slides are pinned. That can leave one cell's modulus a fifth too high. The moduli are Voigt's averages, an upper bound. Neighbours are counted within 1.32 times the cation's usual distance to its three nearest anions, and their means are over the cations. The mean bond length averages each kind of bond's median. The formation energy is from the elements' crystals and molecules, whose runs had their own cutoff and k-meshes, with no correction. The electrons' responses are plain r²SCAN's. The spectrum is of independent electrons on a finer mesh, with the empty bands raised by HSE06's shift. Tauc's line is fitted where α is 30,000 to 200,000 per cm, and no gap is given where it ends well below the cells' lowest transitions. The index is at 633 nm, from ε∞ in a finite field, with that spectrum's dispersion.", "check_against_measurements": {"summary": "Against measurements on dense films and bulk glasses of oxides and oxynitrides, this method's mean error, and its root-mean-square error in a change, were: density 1% low and 5% (45 cases); Young's modulus 18% low and 21% (29 cases); index 1% high and 3% (34 cases); dielectric constant κ 3% low and 37% (76 cases); Tauc gap 13% low and 23% (31 cases, and 1 with no value). Over amorphous materials of all sorts, they were 1% high and 2% for 50 bond lengths, and 1% high and 13% for 53 coordination numbers. No formation energy or thermal conductivity was compared.", "properties": {"density": {"bar": "met", "least_change_taken_as_resolved": "12%"}, "Young's modulus": {"bar": "missed, with an error in a change of 21% (23% among films), against a bar of 11% and 64% for predicting no change", "least_change_taken_as_resolved": "26%"}, "refractive index": {"bar": "missed, with an error in a change of 4.1% among films, against a bar of 3.5% and 19% for predicting no change", "least_change_taken_as_resolved": "7%"}, "dielectric constant κ": {"bar": "missed, with an error in a change of 37% (45% among films), against a bar of 15% and 90% for predicting no change", "least_change_taken_as_resolved": "45%"}, "Tauc gap": {"bar": "missed, with an error in a change of 23%, against a bar of 9% and 39% for predicting no change", "least_change_taken_as_resolved": "26%"}, "mean bond length": {"bar": "missed, with an error in a change of 2.7% among films, against a bar of 2% and 22% for predicting no change", "least_change_taken_as_resolved": "4%"}, "mean coordination number": {"bar": "missed, with an error in a change of 13% (15% among films), against a bar of 10% and 69% for predicting no change", "least_change_taken_as_resolved": "17%"}}}, "atoms_in_the_cell": {"Al": 14, "La": 9, "O": 62, "Si": 10, "Y": 5}, "density_g_per_cm3": 4.135, "youngs_modulus_gpa": 95.894, "mean_coordination": 5.158, "mean_bond_length_angstrom": 2.077, "formation_energy_ev_per_atom": -3.404, "static_dielectric_constant": 11.44, "refractive_index": 1.767, "tauc_gap_ev": 6.24, "bulk_modulus_gpa": 74.507, "shear_modulus_gpa": 37.299, "electronic_dielectric_constant": 3.068, "hse06_gap_between_levels_at_gamma_ev": 5.624, "failures": [], "structure_from_the_learned_potential": {"cubic_cell_side_angstrom": 11.042, "positions_angstrom": {"Al": [[0.881, 8.447, 8.042], [7.314, 4.437, 6.593], [9.578, 10.766, 6.852], [10.018, 5.781, 6.237], [10.509, 3.336, 1.675], [5.065, 8.237, 1.475], [10.09, 5.728, 3.284], [7.802, 9.933, 4.222], [1.23, 3.795, 6.746], [6.525, 3.009, 10.093], [3.361, 5.546, 1.379], [7.492, 1.583, 6.441], [7.283, 3.053, 3.848], [5.186, 10.682, 6.035]], "La": [[2.946, 3.243, 9.793], [10.757, 1.81, 4.514], [7.986, 6.061, 0.565], [6.418, 7.517, 6.593], [4.227, 4.847, 4.958], [3.646, 7.885, 9.757], [5.509, 0.172, 2.005], [6.847, 9.769, 9.322], [0.776, 10.261, 10.864]], "O": [[4.014, 6.814, 6.572], [9.247, 10.284, 5.153], [6.506, 7.478, 2.122], [3.375, 1.314, 8.041], [0.885, 10.792, 4.898], [2.311, 1.43, 0.079], [1.256, 8.51, 3.316], [7.771, 10.07, 2.455], [10.134, 4.518, 0.449], [10.446, 7.076, 7.366], [4.112, 5.363, 9.366], [8.026, 0.231, 7.47], [1.983, 5.307, 6.207], [4.417, 4.332, 2.138], [7.138, 4.047, 2.242], [5.221, 9.41, 0.102], [2.529, 6.282, 2.74], [10.903, 9.7, 7.225], [7.729, 8.2, 4.515], [1.679, 7.869, 0.662], [8.294, 5.814, 6.283], [6.105, 5.229, 7.561], [6.264, 10.587, 4.656], [5.638, 2.538, 0.523], [9.28, 6.202, 9.605], [2.04, 9.578, 8.839], [5.566, 9.574, 7.355], [5.945, 6.407, 4.45], [1.55, 2.406, 5.743], [1.25, 0.035, 1.983], [5.936, 7.23, 9.165], [8.009, 8.502, 0.13], [8.213, 1.893, 4.801], [3.396, 1.181, 2.551], [4.322, 6.857, 0.727], [10.08, 3.979, 3.273], [5.692, 1.322, 6.577], [10.118, 9.658, 1.211], [6.504, 3.909, 5.146], [5.398, 2.572, 8.876], [4.061, 3.476, 6.75], [1.07, 3.453, 8.493], [8.434, 6.224, 2.991], [7.954, 3.022, 7.369], [11.026, 6.531, 1.982], [8.156, 2.416, 10.131], [10.295, 1.063, 10.045], [10.782, 8.24, 9.519], [8.318, 8.393, 8.16], [8.061, 0.038, 0.154], [1.893, 6.852, 8.45], [1.665, 8.069, 6.342], [3.52, 10.715, 5.601], [4.345, 9.33, 2.632], [2.182, 4.95, 0.225], [10.526, 4.144, 6.554], [5.843, 2.233, 3.123], [1.055, 2.652, 2.133], [6.584, 4.775, 10.134], [9.46, 1.92, 1.436], [10.47, 1.246, 6.93], [10.577, 6.502, 4.747]], "Si": [[9.046, 1.372, 11.03], [1.41, 7.357, 2.218], [9.547, 7.504, 8.689], [2.436, 6.723, 6.868], [5.646, 5.621, 9.058], [5.684, 3.361, 1.93], [4.611, 2.179, 7.492], [2.035, 1.427, 1.675], [8.56, 9.7, 1.064], [7.127, 7.027, 3.548]], "Y": [[1.804, 0.288, 6.865], [9.949, 2.728, 8.405], [10.974, 8.731, 5.073], [2.599, 10.284, 3.631], [0.407, 6.09, 10.71]]}}, "structure_relaxed_by_dft": {"cubic_cell_side_angstrom": 11.034, "positions_angstrom": {"Al": [[0.874, 8.442, 8.036], [7.308, 4.444, 6.579], [9.572, 10.765, 6.861], [10.008, 5.785, 6.221], [10.515, 3.323, 1.67], [5.071, 8.228, 1.47], [10.09, 5.721, 3.276], [7.793, 9.921, 4.232], [1.219, 3.8, 6.738], [6.516, 3.016, 10.084], [3.368, 5.537, 1.384], [7.485, 1.584, 6.441], [7.295, 3.066, 3.839], [5.174, 10.676, 6.045]], "La": [[2.948, 3.241, 9.775], [10.75, 1.792, 4.502], [7.995, 6.056, 0.56], [6.409, 7.52, 6.587], [4.216, 4.852, 4.935], [3.636, 7.893, 9.747], [5.513, 0.165, 2.02], [6.844, 9.75, 9.327], [0.772, 10.254, 10.855]], "O": [[4.015, 6.815, 6.577], [9.236, 10.284, 5.161], [6.512, 7.47, 2.113], [3.365, 1.326, 8.025], [0.876, 10.782, 4.892], [2.304, 1.445, 0.082], [1.244, 8.497, 3.31], [7.761, 10.057, 2.468], [10.163, 4.473, 0.409], [10.444, 7.077, 7.351], [4.099, 5.37, 9.347], [8.022, 0.24, 7.484], [1.977, 5.308, 6.195], [4.421, 4.331, 2.156], [7.144, 4.051, 2.216], [5.224, 9.415, 0.108], [2.518, 6.271, 2.735], [10.898, 9.702, 7.227], [7.745, 8.185, 4.51], [1.68, 7.856, 0.647], [8.285, 5.825, 6.27], [6.112, 5.242, 7.554], [6.254, 10.558, 4.673], [5.62, 2.539, 0.514], [9.28, 6.176, 9.585], [2.036, 9.567, 8.846], [5.549, 9.57, 7.373], [5.933, 6.411, 4.437], [1.539, 2.407, 5.742], [1.273, 0.014, 1.981], [5.929, 7.241, 9.166], [8.014, 8.491, 0.135], [8.208, 1.893, 4.802], [3.414, 1.176, 2.551], [4.321, 6.85, 0.728], [10.062, 3.974, 3.261], [5.689, 1.32, 6.571], [10.111, 9.675, 1.227], [6.5, 3.916, 5.131], [5.396, 2.575, 8.864], [4.063, 3.485, 6.731], [1.062, 3.478, 8.492], [8.432, 6.206, 2.987], [7.942, 3.028, 7.364], [11.009, 6.511, 1.959], [8.145, 2.423, 10.133], [10.275, 1.043, 10.045], [10.765, 8.235, 9.507], [8.306, 8.377, 8.148], [8.028, 0.042, 0.171], [1.883, 6.845, 8.447], [1.665, 8.072, 6.342], [3.512, 10.704, 5.606], [4.347, 9.312, 2.633], [2.193, 4.928, 0.237], [10.507, 4.149, 6.554], [5.858, 2.234, 3.12], [1.053, 2.627, 2.167], [6.569, 4.782, 10.132], [9.451, 1.913, 1.446], [10.469, 1.25, 6.94], [10.583, 6.498, 4.734]], "Si": [[9.027, 1.369, 11.03], [1.396, 7.345, 2.205], [9.537, 7.488, 8.676], [2.434, 6.718, 6.865], [5.638, 5.63, 9.048], [5.687, 3.358, 1.924], [4.61, 2.188, 7.477], [2.045, 1.418, 1.684], [8.551, 9.699, 1.073], [7.129, 7.018, 3.541]], "Y": [[1.79, 0.296, 6.86], [9.931, 2.739, 8.406], [10.954, 8.725, 5.073], [2.601, 10.252, 3.641], [0.428, 6.053, 10.666]]}}, "run_times": ["melt and quench on the learned potential PET-MAD-S 1.6 (with VASP's single points, to correct its pressure), 6 runs (97 to 100 atoms): 6,063 to 8,532 s each on 4 vCPUs (AMD EPYC, Intel Xeon).", "r²SCAN+rVV10 relaxation in VASP, 6 runs (97 to 100 atoms): 261 to 774 s each on 16 vCPUs (AMD EPYC, Intel Xeon).", "r²SCAN response to a field in VASP, 4 runs (100 atoms): 1,030 to 3,388 s each on 16 vCPUs (AMD EPYC, Intel Xeon).", "r²SCAN+rVV10 force constants in VASP, 4 runs (100 atoms): 645 to 1,309 s each on 16 vCPUs (AMD EPYC).", "r²SCAN+rVV10 elastic constants in VASP, 6 runs (97 to 100 atoms): 895 to 1,634 s each on 16 vCPUs (AMD EPYC, Intel Xeon).", "HSE06 levels in VASP, 4 runs (100 atoms): 247 to 333 s each on 16 vCPUs (AMD EPYC).", "r²SCAN optical spectrum in VASP, 4 runs (100 atoms): 496 to 1,377 s each on 16 vCPUs (AMD EPYC, Intel Xeon)."]}